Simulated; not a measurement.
{"formula": "TmPdSn", "space_group": "P-62m", "property": "Bader charges", "method": {"name": "r²SCAN, with Bader's analysis of the density", "program": "our DFT code", "known_error": "In our tests on ten compounds of lanthanides with 4f in the core, our DFT code's charge on the lanthanide was 0.03 to 0.08 e higher than VASP's, and no other element's differed by more."}, "notes": ["Sites are numbered by element in the order of the structure's list, and are given only where an element's atoms differ by 0.05 e or more.", "A Bader charge is not an oxidation state: in a salt it's usually smaller, and in an alloy it also counts how the atoms share the space.", "Our own script averages the atoms' charges, and gives any maximum of the density on a bond between two like atoms of a non-metal or metalloid to those atoms.", "Electrons between the atoms, as in an electride, count as an atom's unless the density has a maximum there.", "The values leave out spin–orbit coupling.", "The remaining notes are on the crystal's structure and ground state.", "Tm is calculated as trivalent, with its 4f electrons held in the core, so their moment and levels are left out. Its PAW file is pslibrary's, regenerated with an added f projector that was set by agreement with VASP.", "The ground state's values with spin–orbit coupling are our DFT code's without it, plus the changes that VASP finds in r²SCAN, since our DFT code can't add it with our PAW files that hold 4f electrons in the core."], "caution": "The crystal's structure or ground state is in some doubt; see the notes after the results.", "values": {"mean_charges_e": {"Tm": 1.62, "Pd": -1.35, "Sn": -0.28}, "charges_of_unlike_sites_e": {"Pd1": -1.12, "Pd2": -1.46}, "mean_basin_volumes_Å3": {"Tm": 15.8, "Pd": 23.3, "Sn": 23.8}}, "structure": {"cell": {"a": 7.438, "c": 3.946}, "sites": [["Tm", "3f", 0.406, 0, 0], ["Pd", "1a", 0, 0, 0], ["Pd", "2d", "1/3", "2/3", 0.5], ["Sn", "3g", 0.7403, 0, 0.5]], "relaxed_in": "r²SCAN", "starting_structure": "a calculated one from the Materials Project"}, "ground_state": {"method": "r²SCAN", "program": "our DFT code", "energy_above_hull_meV_per_atom": 0, "magnetic_order_without_4f_moments": "none"}, "notes_on_the_results": {"notes": ["The remaining notes are on the crystal's structure and ground state.", "Learned potentials relaxed some other structures of this formula and put them higher, and DFT didn't calculate them, so one may still be lower."]}, "run_times": {"this_property": ["Our DFT code, r²SCAN single point with Bader charges (9 atoms, 637 k-points): 35 s on 4 vCPUs (AMD EPYC)."]}}